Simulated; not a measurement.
{"series": "Rh(cod)(Cp)* → Rh(cyclo[CCHCHCHCH])(cod)* + H* (cod is 1,5-cyclooctadiene, C8H12) (Cp is cyclopentadienyl, C5H5) on Rh(211)", "what_changes": "the layer that covers the face", "about": "These values are gathered from the members' own records, and the series may have further members that aren't given here. A pair of members is compared in the methods that have both. The methods disagree on it if two put it in opposite orders, each by more than any stated margin, and it's otherwise too close to tell if one is within that margin. Signs are counted likewise. A percentage is null where the mean size is within the margin. Agreement between methods doesn't show that they're right.", "quantities": [{"quantity": "the top above the free molecule, in eV", "methods_and_checks": ["Plane-wave PAW DFT. rev-vdW-DF2 made the structures and vibrations, from starts that learned potentials proposed, and r²SCAN+rVV10, optB88-vdW and RPBE are single points on those structures. optB88-vdW is close kin to rev-vdW-DF2, so their agreement shows little. RPBE has no dispersion, so it binds large fragments too weakly, to the slab and to each other. A star marks what is adsorbed. Energies are electronic, with no zero-point energy unless they say so. PET-MAD ran with D3 dispersion. A covered cell keeps its whole layer, and no barrier to getting through that is counted. Against 15 barriers of small molecules on Ru, Rh, Ir and NiAl, derived from measurements (three are those of functionals that match molecular beams, one of them RPBE), the mean absolute error was 0.41 eV (46% of the mean size) in rev-vdW-DF2, 0.50 (55%) in r²SCAN+rVV10, 0.35 (39%) in optB88-vdW and 0.16 (18%) in RPBE. On average rev-vdW-DF2 put the 7 from the gas 0.56 eV (77%) too low, the 5 splittings on the surface 0.29 eV (31%) too low and the 3 recombinations 0.28 eV (22%) too high. In rev-vdW-DF2, 29 differences between them of over 0.2 eV (0.87 on average) were 58% off, and 86% had the right sign. So rev-vdW-DF2 missed our pass mark (0.2 eV and 25%, with differences under 50% off and 85% right in sign). RPBE met it. Trends between faces are barely tested. No measured case had a halogen, a precursor or a large ligand, or was on Mo or a silicide. That check is of clean faces. Among spectators only two values were checked, water's binding among O on Ru and CO's barrier to burning among O on Rh (with 0.44 of a layer, against the measured 0.5), and the mean absolute error was 0.18 eV (20% of the mean size) in rev-vdW-DF2, 0.33 (37%) in r²SCAN+rVV10, 0.18 (21%) in optB88-vdW and 0.27 (30%) in RPBE. These are too few for a pass."], "members": [{"member": "none", "rev-vdW-DF2": -2.7, "r²SCAN+rVV10": -3.38, "optB88-vdW": -2.45, "RPBE": 0.66}, {"member": "(Cp)*, 2 in the cell, or 1.1 a nm² (Cp is cyclopentadienyl, C5H5)", "note": "Its own record lists doubts.", "rev-vdW-DF2": -2.14, "r²SCAN+rVV10": -2.9, "optB88-vdW": -1.88, "RPBE": 1.83}, {"member": "CO*, 13 in the cell, or 7.3 a nm²", "note": "Its own record lists doubts.", "rev-vdW-DF2": -1.32, "r²SCAN+rVV10": -1.95, "optB88-vdW": -1.15, "RPBE": 2.88}, {"member": "NH*, 14 in the cell, or 7.9 a nm²", "note": "Its own record lists doubts.", "rev-vdW-DF2": -0.04, "r²SCAN+rVV10": -0.35, "optB88-vdW": -0.22, "RPBE": 1.63}, {"member": "O*, 14 in the cell, or 7.9 a nm²", "note": "Its own record lists doubts. ", "rev-vdW-DF2": 0.06, "r²SCAN+rVV10": -0.63, "optB88-vdW": -0.02, "RPBE": 3.32}, {"member": "H*, 20 in the cell, or 11.2 a nm²", "note": "Its own record lists doubts.", "rev-vdW-DF2": -1.24, "r²SCAN+rVV10": -1.94, "optB88-vdW": -0.91, "RPBE": 2.33}], "agreement": {"margin": 0.05, "all methods but RPBE": {"on_each_member's_sign": {"agree": 4, "disagree": 1, "too_close_to_tell": 1}, "on_each_pair's_order": {"agree": 13, "disagree": 1, "too_close_to_tell": 1}}, "all methods": {"on_each_member's_sign": {"agree": 0, "disagree": 6}, "on_each_pair's_order": {"agree": 10, "disagree": 5}}, "r²SCAN+rVV10 against rev-vdW-DF2": {"on_each_member's_sign": {"agree": 4, "disagree": 1, "too_close_to_tell": 1}, "on_each_pair's_order": {"agree": 13, "disagree": 1, "too_close_to_tell": 1}, "mean_difference": -0.628, "mean_absolute_difference_as_percent_of_the_mean_size": 50.3, "mean_absolute_difference_in_changes_between_members_as_percent_of_their_mean_size": 12.2}, "optB88-vdW against rev-vdW-DF2": {"on_each_member's_sign": {"agree": 4, "disagree": 0, "too_close_to_tell": 2}, "on_each_pair's_order": {"agree": 15, "disagree": 0}, "mean_difference": 0.125, "mean_absolute_difference_as_percent_of_the_mean_size": 16.9, "mean_absolute_difference_in_changes_between_members_as_percent_of_their_mean_size": 18.1}, "RPBE against rev-vdW-DF2": {"on_each_member's_sign": {"agree": 1, "disagree": 4, "too_close_to_tell": 1}, "on_each_pair's_order": {"agree": 11, "disagree": 4}, "mean_difference": 3.34, "mean_absolute_difference_as_percent_of_the_mean_size": 267.1, "mean_absolute_difference_in_changes_between_members_as_percent_of_their_mean_size": 74.3}}}]}